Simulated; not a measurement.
{"property": "core-level binding energies and their shifts (XPS)", "surface": "TiN(111), with a full layer of NH in the places of the next N", "species": "XeF2 (xenon difluoride), after a reaction on the surface. It is split into Xe (with no bond to the surface) and 2 × F (bonded to the surface's Ti). Within the adsorbate 2 Xe–F bonds opened. Within the slab 3 Ti–N bonds opened.", "structure_from": "r²SCAN+rVV10 in our DFT code relaxed it, after a search with a learned potential. That search was for the whole adsorbate and met this product on the way, so other products may lie lower, and the barrier to it wasn't calculated. In that functional it lies at -6.02 eV from the clean slab and the free adsorbate.", "series": ["Core levels of the products of the adsorption of fluorinating gases on TiN(111), with a full layer of NH in the places of the next N, changing the gas", "Core levels of the products of the adsorption of XeF2 on NHx-ended nitrides, changing the nitride", "Core levels of the products of the adsorption of XeF2 on TiN(111), changing how the surface is ended"], "slab": "The slab was cut from the bulk crystal, with 7 atomic layers, of which 4 are Ti. The lowest 3 are held at the bulk's places. A held layer of O covers its back. Here its cell has 48 Ti, 48 N, 12 H, 12 O, Xe and 2 F in all, on 0.93 nm², which makes 1.08 of the added species per nm². The full, ordered layer is an idealised ending.", "definition": "A binding energy is the energy that takes one electron out of that atom's core shell, with the other electrons relaxed and the nuclei held, as in the main line of an X-ray photoelectron spectrum (XPS). It counts from the Fermi level. For a shift from a gas, the clean face's work function is added. A shift is this line less the other, so that a positive one is a higher binding energy. Its initial-state part is the change in the depth of the shell's Kohn–Sham level without a hole, and its final-state part is the rest, which is negative where the hole is better screened. Satellites, multiplets and vibrations are left out.", "method": "Plane-wave PAW DFT in VASP 6.6.1, in r²SCAN, RPBE and PBEsol, all on that one structure, with a cutoff of 450 eV, real-space projectors, Gaussian smearing of 0.15 eV, a shifted 3×3 mesh, and the Coulomb kernel cut off across the vacuum. The PAW files are Ti_sv, N_GW, H, O, Xe_GW and F. Each energy is the difference of two self-consistent total energies, with and without the hole (ΔSCF). The hole is spherical and has no spin, and the rest of the core is frozen. The runs have no spin. The electron goes to the Fermi level. Our own classical correction, for a charge and its mirror image with the calculated dipole, takes out the repulsion of the hole's periodic images. Charges are Bader's, from critic2, and count the hole's own. They're only a rough guide to a shift, since a hole makes its atom's basin swell, and the border between two atoms of one element moves easily. So a species' gain of Bader electrons overstates what the hole draws from the slab, most of all where its atom is bonded to the surface. A bond here is a distance within about 0.4 Å of the sum of two covalent radii.", "scale": "The calculation gives only differences, so each functional is made to match one measured line of each element, which no shift depends on: F 1s at 694.31 eV in HF gas (as given by Beach, 1985); Xe 3d5/2 at 676.7 eV in Xe gas (as given by Schippers et al., 2014); Ti 2p3/2 at 453.8 eV from the Fermi level in titanium (as given by the X-Ray Data Booklet); N 1s at 405.52 eV in NH3 gas (as given by Jana and Herbert, 2023).", "known_errors": "Our lab check was on faces of metals, clean and with atoms or small molecules. r²SCAN missed 19 measured shifts of the substrate's own top atoms by 0.07 eV on average, or 20% of their mean size (RPBE by 0.06 eV and PBEsol by 0.06 eV), and by 0.1 at most, and had the right sign in 15 of the 15 of 0.2 eV or more. It missed 34 binding energies by 0.20 eV on average, or 0.05% (RPBE by 0.26 eV and PBEsol by 0.27 eV), and by 0.7 at most. In a change of those from one species or surface to another it missed by 0.29 eV, or 23% of the changes' mean size. That met our own marks. It had no case like this one, with such a species on this sort of substrate, so these values' errors may be larger. The scale of Ti is set in a metallic crystal, and carries over to other materials less well. On such scales r²SCAN's binding energies of gases were off from measurements by -0.1 to +0.1 eV for Sn, -1.2 to -0.3 eV for Ti, -1.1 to -0.3 eV for Cr, +0.3 to +0.4 eV for Fe and +0.2 to +0.9 eV for Co (at most 0.3%), and no other element was tested. A distance between such a line and another element's has that error too, and shifts between like compounds should be surer. On the molecules by which we chose the PAW files, r²SCAN's shifts differed on average from those of all-electron PySCF, whose whole core relaxes, by 0.03 eV for F (3%; 8 molecules; 0.01 eV in the final-state part alone), 0.04 eV for Xe (1%; 2 molecules; 0.05 eV in the final-state part alone), 0.09 eV for Ti (3%; 3 molecules; 0.10 eV in the final-state part alone) and 0.04 eV for N (1%; 8 molecules; 0.02 eV in the final-state part alone). In tests on Al, Cu or Ru, a line moved by 0.02 eV on average and 0.07 at most with the holes twice as far apart, at the same coverage (6 holes, in PBEsol); by 0.01 eV on average and 0.02 at most with a finer k-mesh (6 holes, in PBEsol); by 0.04 eV on average and 0.14 at most with a cutoff of 600 eV and exact projectors (6 holes, in r²SCAN). At the top of a tall species the holes' distance moved one by 0.11 eV. No thicker slab of a metal was tested. No shift of a surface species from a free molecule was checked against measurements, and such a one also has the error of the face's vacuum level. The lines are for this coverage, and include the field of the species in the other cells. In three PBEsol tests outside metals, a quarter of the coverage moved a line by 0.14 to 0.37 eV, or 14 to 27% of the species' change to the vacuum level. A line also depends on its structure: bonds 0.02 Å shorter moved one molecule's Hf 4f by 0.22 eV.", "substrate": {"about": "Its own lines are of a hole in a supercell of 128 atoms of the bulk crystal, at the slab's calculated lattice. The scales' crystals have lattices of their own, so even a pure metal's line can differ a little from the one that sets its scale.", "binding_energy_eV": {"Ti 2p3/2": {"r²SCAN": 454.73, "RPBE": 454.75, "PBEsol": 454.76}, "N 1s": {"r²SCAN": 397.22, "RPBE": 397.22, "PBEsol": 397.43}}, "clean_face's_work_function_eV": {"r²SCAN": 2.43, "RPBE": 2.39, "PBEsol": 2.54}, "work_function_with_the_species_in_r²SCAN_eV": 3.95}, "lines": [{"line": "F 1s", "atom": "F1", "which_is": "F, bonded to Ti of the surface", "atoms_like_it_with_itself": 2, "bond_lengths_ang": {"surface Ti": [1.85]}, "height_over_the_clean_face's_outermost_heavy_atom_ang": 2.3, "binding_energy_eV": {"r²SCAN": 683.93, "RPBE": 683.8, "PBEsol": 683.89}, "shifts": [{"from": "free XeF2's F bonded to Xe", "eV": {"r²SCAN": -4.98, "RPBE": -5.09, "PBEsol": -5.03}, "initial-state_part_in_r²SCAN_eV": -3.08, "final-state_part_in_r²SCAN_eV": -1.9}], "in_r²SCAN": {"bader_charge_without_and_with_the_hole_e": [-0.7, 0.0], "species'_gain_of_bader_electrons_with_the_hole": 0.32, "range_of_the_like_atoms'_initial-state_shifts_from_this_one_eV": [0.0, 0.09], "correction_for_the_hole's_images_already_included_eV": -0.1}}, {"line": "Xe 3d5/2", "atom": "Xe2", "which_is": "Xe (which has no bond to the surface)", "atoms_like_it_with_itself": 1, "height_over_the_clean_face's_outermost_heavy_atom_ang": 3.7, "doubt": "With a hole in every cell the work function is under 2 eV, so the species probably draws too many electrons. In one such test, putting the holes twice as far apart cut those by 30%, and the line by 0.11 eV.", "binding_energy_eV": {"r²SCAN": 671.83, "RPBE": 671.73, "PBEsol": 671.65}, "shifts": [{"from": "free XeF2's Xe bonded to 2 F", "eV": {"r²SCAN": -5.36, "RPBE": -5.35, "PBEsol": -5.28}, "initial-state_part_in_r²SCAN_eV": -4.32, "final-state_part_in_r²SCAN_eV": -1.04}], "in_r²SCAN": {"bader_charge_without_and_with_the_hole_e": [0.02, 0.77], "species'_gain_of_bader_electrons_with_the_hole": 0.35, "correction_for_the_hole's_images_already_included_eV": -0.26}}, {"line": "Ti 2p3/2", "atom": "Ti3", "which_is": "surface Ti bonded to 3 N, and to 2 F of the species", "atoms_like_it_with_itself": 1, "bond_lengths_ang": {"N": [1.9, 2.03, 2.07], "species F": [1.84, 1.85]}, "height_over_the_clean_face's_outermost_heavy_atom_ang": 1.0, "binding_energy_eV": {"r²SCAN": 456.28, "RPBE": 456.12, "PBEsol": 456.05}, "shifts": [{"from": "the substrate's own line", "eV": {"r²SCAN": 1.55, "RPBE": 1.36, "PBEsol": 1.3}, "initial-state_part_in_r²SCAN_eV": 0.91, "final-state_part_in_r²SCAN_eV": 0.64}], "in_r²SCAN": {"bader_charge_without_and_with_the_hole_e": [2.24, 1.92], "correction_for_the_hole's_images_already_included_eV": 0.0}}], "agreement_of_the_functionals": {"shifts_whose_sign_they_agree_on": 3, "shifts_whose_sign_they_disagree_on": 0, "their_mean_span": "0.15 eV, or 4% of the shifts' mean size"}, "clean_face's_top_atoms'_binding_energies_in_r²SCAN_eV": ["Ti bonded to 6 N, 1.1 Å deep: 454.92", "Ti bonded to 6 N, 3.5 Å deep: 454.71"], "structure": {"about": "In Å, with z along the outward normal. The atoms with lines are numbered, and the rest of the species and the slab's nearest atoms follow.", "cell_ang": [[10.347, 0.0, 0.0], [-5.174, 8.961, 0.0], [0.0, 0.0, 24.0]], "atoms": ["F1 0.00 0.00 0.00", "Xe2 3.10 -1.38 1.37", "Ti3 -0.32 -1.29 -1.29", "F -0.21 -2.50 0.09", "N 1.38 -1.33 -2.12", "N -1.42 0.19 -2.16", "N -1.40 -2.82 -2.18", "H -1.64 -3.37 -1.35", "H -1.65 0.76 -1.35", "H 1.15 1.54 -1.29", "H 2.04 -1.32 -1.33", "H 1.18 -4.23 -1.28", "N 1.23 1.66 -2.30", "H 3.80 -2.90 -1.30", "H 3.80 0.23 -1.30", "N 1.23 -4.31 -2.29", "Ti 2.06 0.18 -3.41", "Ti 2.06 -2.82 -3.41", "Ti -0.48 1.59 -3.38"]}, "run_times": ["the ground state of a slab in VASP, in PBEsol and then RPBE and then r²SCAN (123 atoms): 2,483 s on 16 vCPUs (AMD EPYC).", "a core hole of a slab in VASP, in PBEsol and then RPBE and then r²SCAN, 3 runs (123 atoms): 2,405 to 5,948 s each on 16 vCPUs (AMD EPYC)."]}